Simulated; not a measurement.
{"formula": "MnAu6Zn2", "space_group": "C2/c", "property": "orbital make-up of the electronic states", "method": {"name": "r²SCAN, with Löwdin's projections of the states", "program": "our DFT code", "known_error": "In our tests on 61 crystals, our DFT code and VASP agreed within 0.05 eV on a centre and 1 point on a share nine times in ten, but another choice of orbitals often changes a share by 10 to 60% of itself, and typically moves a centre by 0.1 eV, or by 0.3 for an early metal's d and 0.7 for a metal's p."}, "notes": ["Our DFT code projects the states on free atoms' orbitals, made orthogonal by Löwdin's method, and our own script averages over energy, so counts and shares are approximate.", "A shell's centre is the mean energy of the middle 80% of its filled states, over all its element's atoms, and its marks are the means around their 10% and 90% points. Its count includes its share of the bonds, so a formally empty shell has one too.", "In our tests against measurement (in arXiv:1505.05245 and arXiv:2007.11150), r²SCAN put the d states of Zn and Cd 1.6 to 3.2 eV too high.", "Energies are from the Fermi level, and states are counted down to −12 eV, or −17 for Zn 3d. A shell may have gaps between its marks, so its centre is a mean and needn't be a level. Weight in a distant band can pull a mark far out, and the centre too.", "Densities of states are of both spins, and are converged to about 5%, except beside narrow peaks and in dips. Those at the Fermi level are averaged over about 0.1 eV, so beside a steep edge they take in its tail.", "These states are calculated without spin–orbit coupling, which would split Au 5d.", "The remaining notes are on the crystal's structure and ground state.", "r²SCAN can give a metal moments that are too large, or that the real one lacks, and can choose the wrong order."], "caution": "Some of these results are doubtful; see the notes after them.", "structure": {"cell": {"a": 12.449, "b": 9.467, "c": 5.116, "beta": 94.26}, "sites": [["Mn", "4e", 0, 0.116, 0.25], ["Au", "8f", 0.0524, 0.3693, 0.5083], ["Au", "8f", 0.1159, 0.1309, 0.8065], ["Au", "8f", 0.223, 0.1339, 0.3248], ["Zn", "8f", 0.1652, 0.3836, 0.091]], "relaxed_in": "r²SCAN", "starting_structure": "a calculated one from the Alexandria database"}, "values": {"filled_shells": {"Mn 3d": {"electrons_per_atom": 5.5, "centre_eV": -3.59, "lower_mark_eV": -5.7, "upper_mark_eV": -2.1}, "Au 5d": {"electrons_per_atom": 9.8, "centre_eV": -4.84, "lower_mark_eV": -6.7, "upper_mark_eV": -3.0}, "Zn 3d": {"electrons_per_atom": 10.0, "centre_eV": -7.77, "lower_mark_eV": -8.1, "upper_mark_eV": -6.6}}, "states_at_the_fermi_level_per_eV_per_atom": 0.23, "mean_states_per_eV_per_atom_in_ranges_from_the_fermi_level": {"−1.5 to 0 eV": 0.27, "−0.3 to 0 eV": 0.24, "0 to 0.3 eV": 0.26, "0 to 1.5 eV": 0.35}, "shares_at_the_fermi_level_percent": {"Au 5d": 15, "Mn 3d": 10, "the rest": 74}, "states_at_the_fermi_level_per_eV_per_atom_of_its_element": {"Mn 3d": 0.21, "Au 5d": 0.053, "Zn 3d": 0.004}}, "ground_state": {"method": "r²SCAN", "program": "our DFT code", "energy_above_hull_meV_per_atom": 36, "magnetic_order": "antiferromagnetic"}, "notes_on_the_results": {"notes": ["Within 1.5 eV of the Fermi level the density of states, per eV and atom and averaged over about 0.1 eV, is highest (0.50) at +1.45 eV. Within 1.5 eV of the Fermi level it is lowest (0.23) at the Fermi level.", "The rest of the states lies in shells that aren't named, such as most elements' outer s, or in no orbital, as between the atoms. At the Fermi level it is so large that the named shells are a poor description. Most metals' empty p shells aren't projected on, so their neighbours' counts and shares take in part of that weight."]}, "run_times": {"this_property": ["Our DFT code, r²SCAN single point with density of states (36 atoms, 84 k-points, 546-point k-mesh for the density of states, spin-polarised): 7.9 min on 16 vCPUs (Intel Xeon)."]}}